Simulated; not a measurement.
{"formula": "Zn3SeS2", "space_group": "Cc", "property": "point defect", "of": {"defect": "interstitial H"}, "method": {"name": "r²SCAN supercell at one k-point, searched from several starting structures in PBEsol, corrected for its size, and set against HSE06's band edges", "program": "VASP 6.6.1, with our DFT code for the band edges and the permittivity, and pydefect 0.10.1 for the correction", "known_error": "Hydrogen's levels were 0.07 eV from measured ones on average in eight semiconductors; formation energies were 0.5 eV off for Schottky and Frenkel pairs, nearly all in halides, and a like calculation of neutral oxygen vacancies was 0.8 eV off."}, "notes": ["H₂ is taken as no richer than at 1000 K and 1 bar, and all else is at 0 K. Steam and hydrogen's other gaseous compounds are counted only as solids at 0 K, so in a crystal that hydrogen reduces easily the true formation energy is higher.", "Only its likeliest places were calculated, so a lower one may have been missed. Only the nearest neighbours are listed, so longer bonds may be left out. HSE06 often makes so wide a gap too narrow, by a few tenths of an eV or, in the widest, by over 2 eV, so levels may lie further from one edge or both than is given, and one just inside the true gap may be missed. The edges' error also passes into the formation energies of charged states, and of those with a shallow or localised carrier.", "The remaining notes are on the crystal's structure and ground state.", "The gap in r²SCAN is typically 20 to 30% too narrow, by our tests."], "values": {"host_band_gap_eV": 2.98, "stable_charges": [1, -1], "transition_levels": [{"charges": "+1/-1", "above_valence_band_eV": 1.87, "below_conduction_band_eV": 1.11}], "formation_energy_with_fermi_level_at_valence_band_top_eV": {"+1": 0.6, "-1": 4.35}, "formation_energy_with_fermi_level_in_mid_gap_eV": 2.1, "growth_for_these_energies": {"favours_the_defect": "most", "chemical_potentials_from_elements_at_0_K_eV": {"H": -0.71}, "in_equilibrium_with": ["H₂ gas at 1000 K and 1 bar"]}}, "structure": {"cell": {"a": 6.712, "b": 11.63, "c": 6.71, "beta": 109.46}, "sites": [["Zn", "4a", 0, 0.0828, 0], ["Zn", "4a", 0.0152, 0.2437, 0.5009], ["Zn", "4a", 0.0183, 0.4102, 0.0132], ["Se", "4a", 0.386, 0.0848, 0.1288], ["S", "4a", 0.3857, 0.2524, 0.6301], ["S", "4a", 0.3865, 0.417, 0.1297]], "relaxed_in": "r²SCAN", "starting_structure": "a calculated one from the Alexandria database"}, "ground_state": {"method": "r²SCAN", "program": "our DFT code", "energy_above_hull_meV_per_atom": 6, "magnetic_order": "none"}, "notes_on_the_results": {"notes": ["Charges from +1 to −1 were calculated, in a supercell of 48 atoms whose images lie 10.3 Å apart. There, at one mean-value k-point, away from Γ, VASP relaxed 13 defect structures with PBEsol, and then, with r²SCAN, the best at each charge that the defect held. A relaxation stops, often at its first step in the second functional, once it is predicted to gain under 4 meV more in the first or 8 meV in the second, and that gain is counted. One that runs out of steps may have up to 50 meV left. The size correction (after Kumagai and Oba) uses a static permittivity of 8.9.", "Aligned by the mean electrostatic potential, HSE06's valence-band top lies 0.40 eV below r²SCAN's, and its conduction-band bottom 0.21 eV above r²SCAN's, whose gap is 2.37 eV with the supercell's settings. Unless it is said below, a deep level stays put while those edges move, so its depth changes by that edge's shift.", "The level (+1/−1) takes more than one electron at once (negative U), and there the charge 0 lies 0.46 eV higher with its electron self-trapped (and its self-interaction taken out).", "At a charge of +1, it has 1 S at 1.35 Å, and one Zn atom has moved 0.7 Å away from it. At a charge of −1, it has 2 Zn at 1.74 to 1.78 Å.", "The following capture's numbers are only for information, and aren't settled, since one of its two states is never stable. At a charge of 0 the defect can capture a hole from the valence-band top, which frees 2.33 eV. The atoms then move, by 3.6 amu^½ Å in mass-weighted distance, and give 1.10 eV to phonons, so the emission peaks at 1.23 eV. Of that relaxation, 0.11 eV is the correction for the cell's size, mostly for the ions' polarisation beyond it. The motion and its forces are only those within the cell. By the forces that set off that motion, the phonons' mean energy is 148 meV, and so the Huang–Rhys factor is 7.5. That makes the band 0.95 eV wide at half its height in the cold, and 0.95 eV at 300 K. The two states' parabolas cross 0.34 eV up, which is the classical barrier to capture without light. Any error in HSE06's gap passes into these energies. This capture is at the level (+1/0), 2.33 eV above the valence-band top and 0.65 eV below the conduction-band bottom. That isn't among the levels above, since the state at a charge of 0 misses being stable by 0.46 eV where it comes nearest. In that state the electron traps itself. 34% of its orbital is on one S, with 22% on one Zn and 13% on one H nearby. The S's bond to H, of 1.35 Å, lengthens by 0.31 Å, and its 3 bonds to Zn, of 2.39 to 2.43 Å, shorten by between 0.08 and 0.10 Å. The S moves 0.23 Å relative to those neighbours.", "With the Fermi level at the valence-band top, the formation energy is 2.93 eV at a charge of 0. By these runs that charge is never stable."]}, "run_times": {"this_property": ["Our DFT code, r²SCAN single point (12 atoms, 36 k-points): 7 s on 4 vCPUs (Intel Xeon 6975P-C).", "Our DFT code, HSE06 single point with band energies (12 atoms, 36 k-points, bands at 1 k-point): 80 s on 16 vCPUs (AMD EPYC).", "Our DFT code, r²SCAN single point with band energies (12 atoms, 100 k-points, bands at 4 k-points): 27 s on 4 vCPUs (AMD EPYC).", "Our DFT code, r²SCAN DFPT Γ-point phonons, permittivity and Born charges with their ground state (12 atoms, 4×4×4 k-mesh, further k-points of its own for the field's response): 79 s on 16 vCPUs (AMD EPYC).", "pydefect, finite-size charge corrections, 17 runs: 2 to 3 s each on 4 vCPUs, summing to 36 s.", "Its runs, timed or not, include those on the perfect crystal, and any on an element, but not those behind its hull of competing phases."]}}